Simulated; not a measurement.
{"formula": "Ca4NiO6", "space_group": "R-3c", "property": "point defect", "of": {"defect": "La on Ca's site", "site": ["Ca", "18e", 0.3714, 0, 0.25]}, "method": {"name": "HSE06 supercell at one k-point, with the atoms held where r²SCAN left them after a search in PBEsol, and corrected for its size", "program": "VASP 6.6.1, with our DFT code for the band gap and the permittivities, and pydefect 0.10.1 for the correction"}, "notes": ["Charges from +1 to −1 were calculated, in a supercell of 88 atoms whose images lie 11.1 Å apart. There, at one mean-value k-point, away from Γ, VASP relaxed eleven defect structures with PBEsol, and then, with r²SCAN, the best at each charge that the defect held. A relaxation stops, often at its first step in the second functional, once it is predicted to gain under 4 meV more in the first or 8 meV in the second, and that gain is counted. One that runs out of steps may have up to 50 meV left. The size correction (after Kumagai and Oba) uses a static permittivity of 15.2 to 16.2 by axis. Of two sites it is on the one that is lowest at a charge of +1, by 1.13 eV in PBEsol. Its other charges were started only there, and on another site its levels may differ.", "The host's Ni may turn high-spin beside a defect, which wasn't sought, so lower states may have been missed.", "The remaining notes are on the crystal's structure and ground state.", "The gap in r²SCAN is typically 20 to 30% too narrow, by our tests."], "caution": "Some of these results are doubtful; see the notes after them.", "values": {"stable_charges": null, "transition_levels": null}, "structure": {"cell": {"a": 9.093, "c": 11.075}, "sites": [["Ca", "6a", 0, 0, 0.25], ["Ca", "18e", 0.3714, 0, 0.25], ["Ni", "6b", 0, 0, 0], ["O", "36f", 0.0296, 0.1846, 0.4006]], "relaxed_in": "r²SCAN", "starting_structure": "a guess, made by putting other elements into another crystal's structure, and relaxing or resizing it with learned potentials"}, "ground_state": {"method": "r²SCAN", "program": "our DFT code", "energy_above_hull_meV_per_atom": 0, "magnetic_order": "none"}, "notes_on_the_results": {"notes": ["VASP then ran HSE06 on three of the defect's structures and on the perfect cell, with the atoms held. Those are the states that were stable in r²SCAN or might become so, with any other spin that lay lowest in PBEsol but that neither of the two could hold, and the hybrid hasn't tested any other charge. The valence-band top is the perfect cell's highest level, moved by r²SCAN's step from its k-point to the true top, and the gap of 3.0 eV is HSE06's by our DFT code.", "Its levels in HSE06 aren't settled, since not every run finished soundly.", "Counting from the valence-band top, the study from r²SCAN's energies, in the same gap, has (+1/0) at 2.11 eV. That study's energy at a charge of 0 isn't plain r²SCAN's, whose self-interaction tends to spread a carrier. The trapped electron's energy is taken from its orbital, as calculated in the same structure without that carrier.", "These further numbers aren't settled. By HSE06's own states, at +1 and 0, (+1/0) lies 1.43 eV below the conduction-band bottom."], "on_the_method": {"known_error": "Twenty donors' levels were 0.13 eV from measured ones on average, but the eight deeper than 0.1 eV were 0.3 off and the worst 1.2."}}, "run_times": {"this_property": ["Our DFT code, r²SCAN single point (22 atoms, 32 k-points): 10 s on 4 vCPUs (Intel Xeon).", "Our DFT code, HSE06 single point (22 atoms, 32 k-points): 48 s on 16 vCPUs (Intel Xeon).", "Our DFT code, r²SCAN single point with band energies (22 atoms, 108 k-points, bands at 4 k-points): 24 s on 4 vCPUs (Intel Xeon).", "Our DFT code, r²SCAN DFPT Γ-point phonons, permittivity and Born charges with their ground state (22 atoms, 54 k-points, further k-points of its own for the field's response): 97 s on 16 vCPUs (Intel Xeon).", "pydefect, finite-size charge corrections, 15 runs: 2 to 3 s each on 4 vCPUs, summing to 35 s.", "Its runs, timed or not, include those on the perfect crystal, and the semilocal search for the defect's structures."]}}